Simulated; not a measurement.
{"formula": "Ta5Nb4W", "space_group": "P4/mmm", "property": "relaxed structure and formation energy", "method": {"name": "r²SCAN", "program": "dft", "known_error": "On alloys and other crystals with few anions or none in our tests, it missed measured formation enthalpies by 0.05 eV per atom and volumes by 1.5% on average. Its competing phases and elements may have used any of our builds. Put on one zero, their energies agreed within 0.13 meV per atom in nine of ten, but about one magnetic run in fifty ended in another state."}, "notes": ["A learned potential took the relaxation's first steps, and DFT finished it. No distortion of lower symmetry was looked for, except any that an order of spins or orbitals brings, so the crystal may be unstable against one.", "The values with spin–orbit coupling rest on a further run, with no atom moved. All the others leave it out.", "The hull is built from a list of measured and predicted phases of these elements, in the same method. Most of those were relaxed by a learned potential and then loosely by DFT, which in a few left the potential's cell as it was.", "In our tests the cohesive energies of 22 transition metals missed by 0.4 eV per atom on average, and a compound carries its elements' errors in proportion.", "The states at the Fermi level are averaged over about 0.1 eV.", "A label such as Ta1 counts that element's sites, in the structure's order.", "The formation energy is relative to bcc Ta, bcc Nb and bcc W.", "Our list of phases has no other structure of this formula, so none was compared."], "structure": {"cell": {"a": 3.283, "c": 16.503}, "sites": [["Ta", "1a", 0, 0, 0], ["Ta", "2g", 0, 0, 0.2019], ["Ta", "2g", 0, 0, 0.4046], ["Nb", "2h", 0.5, 0.5, 0.1011], ["Nb", "2h", 0.5, 0.5, 0.3021], ["W", "1d", 0.5, 0.5, 0.5]], "relaxed_in": "r²SCAN", "before_relaxation": {"source": "a calculated one from the Alexandria database", "space_group": "P4/mmm", "cell": {"a": 3.288, "c": 16.622}, "sites": [["Ta", "1a", 0, 0, 0], ["Ta", "2g", 0, 0, 0.2021], ["Ta", "2g", 0, 0, 0.4044], ["Nb", "2h", 0.5, 0.5, 0.1011], ["Nb", "2h", 0.5, 0.5, 0.3023], ["W", "1d", 0.5, 0.5, 0.5]]}}, "values": {"formation_energy_eV_per_atom": -0.012, "energy_above_hull_meV_per_atom": 16, "cohesive_energy_eV_per_atom": 7.36, "band_gap_eV": 0.0, "states_at_fermi_level_per_eV_per_atom": 1.25, "unenhanced_sommerfeld_coefficient_mJ_per_K2_per_mol_of_atoms": 2.96, "density_g_per_cm3": 13.63, "volume_Å3_per_atom": 17.78, "magnetic_order": "none", "formation_energy_with_spin_orbit_eV_per_atom": -0.013, "band_gap_with_spin_orbit_eV": 0.0, "states_at_fermi_level_with_spin_orbit_per_eV_per_atom": 1.26, "dimensions_of_bonding": 3, "is_polar": false, "nearest_neighbours_Å": {"Ta–W": 2.8, "Ta–Nb": 2.85}, "neighbours": {"Ta1": "8 Nb at 2.86 Å and 6 Ta (4 at 3.28 and 2 at 3.33 Å)", "Ta2": "8 Nb (4 at 2.85 and 4 at 2.86 Å) and 6 Ta (4 at 3.28, 1 at 3.33 and 1 at 3.35 Å)", "Ta3": "4 W at 2.80 Å, 4 Nb at 2.87 Å and 6 Ta (1 at 3.15, 4 at 3.28 and 1 at 3.35 Å)", "Nb1": "8 Ta at 2.86 Å and 6 Nb (4 at 3.28, 1 at 3.32 and 1 at 3.34 Å)", "Nb2": "8 Ta (4 at 2.85 and 4 at 2.87 Å), 1 W at 3.27 Å and 5 Nb (4 at 3.28 and 1 at 3.32 Å)", "W": "8 Ta at 2.80 Å, 2 Nb at 3.27 Å and 4 W at 3.28 Å"}, "lowest_mixture_of_other_formulas": [{"formula": "Ta2Nb3", "space_group": "C2/m", "share_of_atoms": 0.412, "formation_energy_eV_per_atom": -0.005, "structure_is_by_analogy": true}, {"formula": "Ta3W", "space_group": "Immm", "share_of_atoms": 0.4, "formation_energy_eV_per_atom": -0.064, "structure_is_from": "Alexandria"}, {"formula": "Ta3Nb13", "space_group": "Amm2", "share_of_atoms": 0.188, "formation_energy_eV_per_atom": -0.003, "structure_is_from": "Alexandria"}], "energy_above_that_mixture_meV_per_atom": 16}, "notes_on_the_results": {"notes": ["The relaxed crystal is itself among the listed phases, one from Alexandria.", "No lower state came from starting with parallel or opposed spins."]}, "run_times": {"relaxation_and_ground_state": ["The learned potential PET-MAD, first guess at the structure, which DFT may not use (10 atoms): 9 s on 4 vCPUs (AMD EPYC).", "r²SCAN single point, 18 runs (10 atoms): from 11 s (256 k-points, light settings) to 31 s (256 k-points, spin-polarised, light settings) on 4 vCPUs (AMD EPYC), summing to 6.4 min.", "r²SCAN single point, 2 runs (20 atoms, 128 k-points, spin-polarised, light settings): 12 to 14 s each on 16 vCPUs (AMD EPYC).", "r²SCAN relaxation, 2 runs (10 atoms): 10 s (484 k-points, 4 steps) and 11 s (256 k-points, 5 steps) on 16 vCPUs (AMD EPYC).", "r²SCAN single point with band energies (10 atoms, 288 k-points, bands at 141 k-points): 12 s on 16 vCPUs (AMD EPYC).", "r²SCAN single point with density of states (10 atoms, 98 k-points, 784-point k-mesh for the density of states): 13 s on 4 vCPUs (AMD EPYC).", "r²SCAN+SOC single point with density of states (10 atoms, 98 k-points, 784-point k-mesh for the density of states): 21 s on 16 vCPUs (AMD EPYC).", "Together these used 48 vCPU-minutes."]}}